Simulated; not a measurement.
{"formula": "Ba5Sr4", "space_group": "I4/mmm", "property": "surface energy and work function", "of": {"face": "(1 0 1)", "terminations": ["BaSr2, with Ba2Sr at 1.61 Å beneath it as cut", "Ba2Sr, with Ba2Sr at 1.59 Å beneath it as cut"]}, "method": {"name": "r²SCAN on a slab", "program": "dft", "known_error": "In our r²SCAN tests on four faces of Fe and Ni, work functions were 0.25 to 1.0 eV too low, and Fe's mean surface energy matched measurement; other magnets' are untested."}, "notes": ["The slab was started in the crystal's magnetic order, and no other was tried at the face.", "The surface stress is rough: in our test on one face of a metal, it went from 0.8 to 1.9 N/m with the mesh and the thickness.", "The cut breaks 9.5 Ba–Ba (4.30 to 5.09 Å), 8.6 Ba–Sr (4.38 to 4.93 Å) and 3.4 Sr–Sr (4.22 Å) bonds per nm², for the two new faces together.", "The slab's two sides differ, so its energy and stress are their means, and any pair of numbers is in the order of the terminations.", "The slab is bare and stoichiometric. A learned potential (PET-OMat) chose its cut and starting positions, from which r²SCAN relaxed it, with its middle held. A reconstruction may have been missed, and no other thickness was tried."], "caution": "Some of these results are doubtful; see the notes after them.", "structure": {"cell": {"a": 14.831, "c": 5.094}, "sites": [["Ba", "2a", 0, 0, 0], ["Ba", "8h", 0.3325, 0.3325, 0], ["Sr", "8i", 0.3397, 0, 0]], "relaxed_in": "r²SCAN", "starting_structure": "a calculated one from the Alexandria database", "slab": {"atoms": 27, "thickness_A": 14.5, "surface_cell": {"a": 10.79, "b": 10.79, "gamma": 86.8}}}, "values": {"mean_surface_energy_J_per_m2": 0.35, "work_function_eV": [2.46, 2.37], "mean_tensile_surface_stress_averaged_over_directions_N_per_m": 0.3, "outer_atoms_move_out_from_slab_middle_A": [{"Sr": -0.25, "Ba": 0.04}, {"Sr": -0.36, "Ba": -0.17}]}, "ground_state": {"method": "r²SCAN", "program": "dft", "energy_above_hull_meV_per_atom": 2, "magnetic_order": "ferromagnetic", "kind_of_order_is_decided_in_this_method": false}, "notes_on_the_results": {"notes": ["The atoms of so soft a crystal can stay where the learned potential left them, with forces under the limit, so the outer atoms' moves are unsure.", "Another cut of this face, which the learned potential puts about as low or lower, wasn't calculated to the end or failed a check.", "The remaining notes are on the crystal's structure and ground state.", "The magnetic order is undecided, since the runs disagree on how the lowest states rank. DFT often gives a metal weak moments that the real one lacks, so this one's may not be real."]}, "run_times": {"this_property": ["The learned potential PET-OMat, first guess at the structure, which DFT may not use (9 atoms): 25 s on 4 vCPUs (AMD EPYC).", "The learned potential PET-OMat, screening and relaxations of candidate slabs, 4 runs (at most 96 atoms): from 37 s (1 face) to 2.2 min (12 faces) on 16 vCPUs (AMD EPYC), summing to 4.2 min.", "r²SCAN relaxation in a fixed cell, 5 runs (spin-polarised, cell with vacuum): from 4.0 min (18 atoms, 24 k-points, 5 steps) to 39 min (54 atoms, 9 k-points, 9 steps) on 16 vCPUs (Intel Xeon), summing to 76 min.", "r²SCAN single point, 9 runs (spin-polarised): from 3.6 min (18 atoms, 224 k-points) to 18 min (54 atoms, 16 k-points, cell with vacuum) on 16 vCPUs (Intel Xeon), summing to 88 min.", "Together these used 45 vCPU-hours.", "These runs were for 5 cuts of its faces together."]}}